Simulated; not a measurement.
{"step": "CH2CCHCCH* → CH2CCH* + CHC*", "face": "Mo(111)", "about": "Part of a network of reactions for the thermal atomic layer deposition of Mo on itself. The slab was cut from the crystal at rev-vdW-DF2's lattice (a = 3.149 Å), and is 9.7 Å thick, with its lowest 50% of atoms held. In rev-vdW-DF2 its surface energy is 8% above that of the lowest face that was tried, (110). In rev-vdW-DF2's tests of this slab with Cl, CO and an adatom, a finer k-mesh than the energies' moved an energy of adsorption by up to 0.03 eV (1.5%), a wider cell (where the site was the same) by 0.010 eV (0.6%), and more held layers by 0.06 eV (3.7%), where the percentages are of those energies' mean size.", "method": "Plane-wave PAW DFT in our DFT code. rev-vdW-DF2 made the structures and vibrations, from starts that learned potentials proposed, and r²SCAN+rVV10, optB88-vdW and RPBE are single points on those structures. optB88-vdW is close kin to rev-vdW-DF2, so their agreement shows little, and RPBE has no dispersion, so it binds large fragments too weakly. A star marks what is adsorbed. Each fragment is alone in its cell on a clean face, where a film that grows is crowded and rough. Energies are electronic, with no zero-point energy unless they say so. The slab is Mo84, with its lowest 42 atoms held, in a cell of 1.20 nm² by 25 Å, with a dipole correction. Its k-mesh is 2×2 shifted for structures and 3×3 shifted for energies, which are extrapolated from a Gaussian smearing of 0.2 eV. Each energy had a search for lower electronic states. rev-vdW-DF2's also tested for a magnet, and the other methods have spin only where it found one. Wavenumbers are with the slab held still, so by the reduced mass the stretch of a bond to one of its atoms is too low, by up to about half where that atom is much the lighter. Reactants and products are each at their lowest found, and apart, from runs that aren't among those timed here. Free molecules and solids were relaxed in rev-vdW-DF2 too, in cells and meshes of their own, and each method has one cutoff for them and the slab. Atoms count as bonded within 1.22 times the sum of their covalent radii plus 0.1 Å, and hollows of different stacking aren't told apart.", "search": "The learned potential PET-MAD began 18 scans and 40 guesses with the bonds half made, and refined the lowest, which it also tried at 24 other places. Another learned potential climbed from 32 copies of the lowest tops. DFT tried 2 of the lowest paths, and a lower one may exist. Moves between sites and conformers are taken to be faster than the step. One calculator jumped between all these structures, which is the likely cause of any warning on its trajectory's energy.", "known_errors": ["Against 15 barriers of small molecules on Ru, Rh, Ir and NiAl, derived from measurements (three are those of functionals that match molecular beams, one of them RPBE), the mean absolute error was 0.41 eV (46% of the mean size) in rev-vdW-DF2, 0.50 (55%) in r²SCAN+rVV10, 0.35 (39%) in optB88-vdW and 0.16 (18%) in RPBE. On average rev-vdW-DF2 put the 7 from the gas 0.56 eV (77%) too low, the 5 splittings on the surface 0.29 eV (31%) too low and the 3 recombinations 0.28 eV (22%) too high. In rev-vdW-DF2, 29 differences between them of over 0.2 eV (0.87 on average) were 58% off, and 86% had the right sign. So rev-vdW-DF2 missed our pass mark (0.2 eV and 25%, with differences under 50% off and 85% right in sign). RPBE met it. Trends between faces are barely tested. No measured case had a halogen, a precursor or a large ligand, or was on Mo or a silicide.", "A random 162 steps were searched again on PET-MAD alone, about three times as hard and from another seed. In rev-vdW-DF2 its top was over 0.1 eV lower (about 14% of a typical barrier) in 24, and that much higher in 11. Only 10 of the lower ones were converged saddles that lead to the products, and those were at most 0.5 eV lower.", "As a test of the program alone, VASP made r²SCAN+rVV10 single points on the same structures for 1099 steps of smaller fragments without spin. Its barriers differed from our DFT code's by a mean 0.004 eV (0.6% of their mean size), and by at most 0.03."], "outcome": "The top is a saddle that was converged on DFT's forces, with a negative curvature along its mode. DFT relaxations from its two sides gave the structures before and after it. Those could stop at 0.05 eV/Å, so either may be a shelf and no true minimum.", "top_above_the_reactants_eV": {"rev-vdW-DF2": 0.63, "r²SCAN+rVV10": 0.64, "optB88-vdW": 0.62, "RPBE": 0.61, "range": "0.03 eV, 5% of their mean size (0.02 eV without RPBE)"}, "top_above_the_free_molecule_eV": {"rev-vdW-DF2": -4.68, "r²SCAN+rVV10": -5.15, "optB88-vdW": -4.31, "RPBE": -3.08, "range": "2.07 eV, 48% of their mean size (0.84 eV without RPBE)", "signs": "agree"}, "reaction_energy_eV": {"rev-vdW-DF2": -0.95, "r²SCAN+rVV10": -1.06, "optB88-vdW": -0.88, "RPBE": -0.86, "range": "0.20 eV, 21% of their mean size (0.18 eV without RPBE)", "signs": "agree"}, "rates": {"about": "By transition-state theory, at kT/h over the highest in free energy of the top and the two sides, with no tunnelling, diffusion or count of equivalent paths. Where two fragments meet, a constant is per site, and is to be multiplied by both coverages. The adsorbate's atoms vibrate harmonically on a rigid slab, with imaginary modes and those under 50 cm⁻¹ raised to that, which understates the entropy of what is loosely bound.", "°C": [200, 300, 400], "forward": {"rev-vdW-DF2_zero_point_change_to_the_top_eV": -0.07, "rev-vdW-DF2_prefactor_over_the_top_at_300_°C_per_s": "1.2e+13", "log10_rate_constant_per_s": {"rev-vdW-DF2": [7.0, 8.2, 8.9], "r²SCAN+rVV10": [6.9, 8.0, 8.8], "optB88-vdW": [7.2, 8.3, 9.1], "RPBE": [7.3, 8.4, 9.1], "range": [0.4, 0.4, 0.3], "range_without_RPBE": [0.3, 0.3, 0.3]}}, "backward": {"rev-vdW-DF2_zero_point_change_to_the_top_eV": 0.02, "rev-vdW-DF2_prefactor_over_the_top_at_300_°C_per_s": "6.8e+12", "log10_rate_constant_per_s": {"rev-vdW-DF2": [-4.2, -1.2, 0.9], "r²SCAN+rVV10": [-5.5, -2.3, 0.0], "optB88-vdW": [-3.3, -0.5, 1.5], "RPBE": [-2.9, -0.2, 1.8], "range": [2.6, 2.1, 1.8], "range_without_RPBE": [2.2, 1.8, 1.5]}}, "from_the_gas": {"about": "Of an ideal gas that is trapped at every collision, and then either leaves or takes this step, on 15 sites a nm².", "collisions_per_site_and_s_at_10_Pa": [10000.0, 9200.0, 8500.0], "log10_chance_per_collision": {"rev-vdW-DF2": [0.0, 0.0, 0.0], "r²SCAN+rVV10": [0.0, 0.0, 0.0], "optB88-vdW": [0.0, 0.0, 0.0], "RPBE": [0.0, 0.0, 0.0], "range": [0.0, 0.0, 0.0], "range_without_RPBE": [0.0, 0.0, 0.0]}}}, "in_rev-vdW-DF2": {"apart": {"CH2CCHCCH*": "C to 4 Mo (×2); H to 1 Mo; C to 1 Mo; C to 2 Mo (×2)", "CH2CCH*": "C to 4 Mo (×2); C to 1 Mo", "CHC*": "C to 4 Mo (×2)"}, "along_the_path": {"before": {"eV_against_the_top_on_the_structures_mesh": -0.64, "parting_C3–C4_Å": 1.51, "bonded": "C to 4 Mo (×2); H to 1 Mo; C to 1 Mo; C to 2 Mo (×2)"}, "top": {"eV_against_the_top_on_the_structures_mesh": 0.0, "parting_C3–C4_Å": 2.13, "bonded": "C to 4 Mo (×2); H to 1 Mo; C to 1 Mo; C to 2 Mo (×2)"}, "after": {"eV_against_the_top_on_the_structures_mesh": -0.29, "parting_C3–C4_Å": 3.01, "bonded": "C to 4 Mo (×2); C to 1 Mo; C to 2 Mo (×2)"}}, "at_the_top": {"bonds_to_the_slab_Å": {"C1–Mo(s)": [2.24, 2.26, 2.26, 2.36], "H2–Mo(s)": [2.15], "C3–Mo(s)": [2.19, 2.19, 2.24, 2.25], "C4–Mo(s)": [2.07], "C6–Mo(s)": [2.12, 2.31], "C7–Mo(s)": [2.33, 2.36]}, "own_bonds_Å": {"C1–H2": 1.14, "C1–C3": 1.46, "C4–H5": 1.09, "C4–C6": 1.35, "C6–C7": 1.47, "C7–H8": 1.11, "C7–H9": 1.1}, "bader_charge_e": -2.36, "bader_charges_e": {"C1": -0.68, "H2": -0.01, "C3": -0.76, "C4": -0.29, "H5": 0.09, "C6": -0.42, "C7": -0.34, "H8": 0.02, "H9": 0.03}, "work_function_eV": {"clean": 4.27, "with_it": 4.03}, "d_band_centre_of_the_bonded_atoms_when_clean_eV": -0.16, "largest_move_of_a_slab_atom_Å": 0.21, "wavenumbers_cm-1": "250i 167 224 298 355 359 383 409 445 469 533 545 573 645 714 824 873 956 970 1010 1091 1336 1450 2524 2819 2955 3093", "structure_Å": "C1 0.00 0.00 0.62; H2 -0.20 -0.68 1.52; C3 1.38 0.49 0.55; C4 2.26 -0.86 1.94; H5 2.27 -0.44 2.95; C6 1.97 -2.06 1.39; C7 2.09 -3.51 1.64; H8 3.08 -3.77 2.08; H9 1.26 -3.94 2.21; Mo(s) 0.87 -0.26 -1.44; Mo(s) -1.79 0.30 -0.69; Mo(s) -0.83 -2.13 0.06; Mo(s) 0.01 2.18 0.04; Mo(s) 2.60 1.82 -0.67; Mo(s) 3.30 -0.61 0.18; Mo(s) 1.76 -2.80 -0.58; Mo(s) 2.53 -5.16 0.06"}}, "notes": ["No barrier was sought between the gas and its adsorbed state."], "run_times": ["a search for a fragment's poses with the learned potential PET-MAD (93 atoms): 1,196 s on 16 vCPUs (Intel Xeon).", "a search for a step's saddles with the learned potential PET-MAD (93 atoms): 852 s on 16 vCPUs (AMD EPYC).", "rev-vdW-DF2 search for a saddle and its ends in our DFT code, with the learned potential PET-MAD choosing the steps (93 atoms): 1,178 s on 16 vCPUs (Intel Xeon).", "rev-vdW-DF2 relaxation of a slab in our DFT code (84 atoms): 71 s on 16 vCPUs (Intel Xeon).", "rev-vdW-DF2 single point on a slab in our DFT code, with a search for lower electronic states, 3 runs (84 to 93 atoms): 55 to 929 s each on 16 vCPUs (AMD EPYC, Intel Xeon).", "r²SCAN+rVV10 single point on a slab in our DFT code, with a search for lower electronic states, 2 runs (84 to 93 atoms): 183 to 241 s each on 16 vCPUs (AMD EPYC).", "optB88-vdW single point on a slab in our DFT code, with a search for lower electronic states, 2 runs (84 to 93 atoms): 81 to 88 s each on 16 vCPUs (AMD EPYC, Intel Xeon).", "RPBE single point on a slab in our DFT code, with a search for lower electronic states, 2 runs (84 to 93 atoms): 124 to 168 s each on 16 vCPUs (Intel Xeon).", "searches for saddles and their ends with a learned potential, and not DFT (93 atoms): 27 s on one shared H100.", "rev-vdW-DF2 force constants of an adsorbate by finite differences in our DFT code, 2 runs (93 atoms): 663 to 673 s each on 16 vCPUs (AMD EPYC, Intel Xeon)."]}